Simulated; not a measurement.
{"formula": "Zr4NbAl3", "space_group": "C2/m", "property": "relaxed structure and formation energy", "method": {"name": "r²SCAN", "program": "dft", "known_error": "On alloys and other crystals with few anions or none in our tests, it missed measured formation enthalpies by 0.05 eV per atom and volumes by 1.5% on average. Its competing phases and elements may have used any of our builds. Put on one zero, their energies agreed within 0.13 meV per atom in nine of ten, but about one magnetic run in fifty ended in another state."}, "notes": ["A learned potential took the relaxation's first steps, and DFT finished it. No distortion of lower symmetry was looked for, except any that an order of spins or orbitals brings, so the crystal may be unstable against one.", "The hull is built from a list of measured and predicted phases of these elements, in the same method. Most of those were relaxed by a learned potential and then loosely by DFT, which in a few left the potential's cell as it was.", "In our tests the cohesive energies of 22 transition metals missed by 0.4 eV per atom on average, and a compound carries its elements' errors in proportion.", "The states at the Fermi level are averaged over about 0.1 eV.", "A label such as Zr1 counts that element's sites, in the structure's order.", "The formation energy is relative to ω-Zr (lower in r²SCAN than its usual form), bcc Nb and fcc Al.", "The relaxed crystal is itself among the listed phases, one from the Materials Project."], "caution": "Some of these results are doubtful; see the notes after them.", "values": {"formation_energy_eV_per_atom": -0.368, "energy_above_hull_meV_per_atom": 80, "cohesive_energy_eV_per_atom": 5.36, "band_gap_eV": 0.0, "states_at_fermi_level_per_eV_per_atom": 0.77, "unenhanced_sommerfeld_coefficient_mJ_per_K2_per_mol_of_atoms": 1.81, "density_g_per_cm3": 5.62, "volume_Å3_per_atom": 19.91, "magnetic_order": "antiferromagnetic", "kind_of_order_is_decided_in_this_method": false, "net_moment_μB_per_formula_unit": 0.0, "dimensions_of_bonding": 3, "is_polar": false, "nearest_neighbours_Å": {"Al–Al": 2.62, "Zr–Zr": 2.64, "Nb–Al": 2.81, "Zr–Al": 2.83}, "neighbours": {"Zr1": "8 Zr (2 at 2.64 to 2.65 and 6 at 3.44 to 3.46 Å), 4 Al (2 at 2.87 and 2 at 2.90 Å) and 2 Nb at 3.52 Å", "Zr2": "6 Al at 2.87 to 3.10 Å, 7 Zr at 3.17 to 3.47 Å and 2 Nb at 3.56 Å", "Zr3": "6 Al at 2.87 to 3.08 Å, 2 Nb at 3.11 Å and 7 Zr at 3.17 to 3.71 Å", "Zr4": "6 Al at 2.83 to 3.06 Å, 3 Nb (1 at 3.17 and 2 at 3.40 Å) and 6 Zr at 3.18 to 3.71 Å", "Nb": "6 Al at 2.81 to 3.13 Å and 9 Zr at 3.11 to 3.56 Å", "Al1": "2 Al at 2.62 and 2.67 Å, 2 Nb at 2.81 Å and 6 Zr (4 at 2.87 and 2 at 2.91 Å)", "Al2": "7 Zr at 2.83 to 3.06 Å and 3 Nb (1 at 2.85 and 2 at 3.13 Å)", "Al3": "9 Zr at 2.87 to 3.10 Å and 1 Nb at 2.91 Å"}, "lowest_mixture_of_other_formulas": [{"formula": "Zr4Al3", "space_group": "P6/mmm", "share_of_atoms": 0.875, "formation_energy_eV_per_atom": -0.512, "structure_is_from": "the Materials Project"}, {"formula": "Nb", "share_of_atoms": 0.125}], "energy_above_that_mixture_meV_per_atom": 80}, "structure": {"cell": {"a": 15.481, "b": 5.294, "c": 10.932, "beta": 134.66}, "sites": [["Zr", "4g", 0, 0.2507, 0], ["Zr", "4i", 0.078, 0, 0.358], ["Zr", "4i", 0.2804, 0, 0.3536], ["Zr", "4i", 0.4173, 0, 0.1965], ["Nb", "4i", 0.2126, 0, 0.7884], ["Al", "4h", 0, 0.2477, 0.5], ["Al", "4i", 0.1654, 0, 0.9982], ["Al", "4i", 0.3336, 0, 0.6727]], "relaxed_in": "r²SCAN", "before_relaxation": {"source": "a calculated one from the Alexandria database", "space_group": "C2/m", "cell": {"a": 15.461, "b": 5.315, "c": 10.908, "beta": 134.61}, "sites": [["Zr", "4g", 0, 0.25, 0], ["Zr", "4i", 0.0784, 0, 0.3573], ["Zr", "4i", 0.2811, 0, 0.3559], ["Zr", "4i", 0.4171, 0, 0.1962], ["Nb", "4i", 0.2121, 0, 0.7899], ["Al", "4h", 0, 0.2473, 0.5], ["Al", "4i", 0.1653, 0, 0.9989], ["Al", "4i", 0.3339, 0, 0.6737]]}}, "notes_on_the_results": {"notes": ["Another structure of this formula, one built by analogy with a form of Zr₄NbGa₃, in space group I4/mcm, lies 61 meV per atom below the crystal. That structure has a formation energy of −0.429 eV per atom and 20.0 Å³ per atom, and is listed with 16 atoms in its primitive cell. On its own mesh of k-points, that structure's gap is zero in r²SCAN.", "The magnetic order is undecided, since the lowest states are too close to rank with confidence. DFT often gives a metal weak moments that the real one lacks, so this one's may not be real."]}, "run_times": {"relaxation_and_ground_state": ["The learned potential PET-MAD, first guess at the structure, which DFT may not use (16 atoms): 12 s on 4 vCPUs (AMD EPYC).", "r²SCAN single point (16 atoms, 36 k-points, spin-polarised): 36 s on 4 vCPUs (Intel Xeon).", "r²SCAN single point, 57 runs: from 7 s (16 atoms, 120 k-points, light settings) to 3.2 min (32 atoms, 72 k-points, spin-polarised, light settings) on 16 vCPUs (Intel Xeon), summing to 52 min.", "r²SCAN relaxation (16 atoms, 144 k-points, spin-polarised, 6 steps): 65 s on 16 vCPUs (Intel Xeon).", "r²SCAN single point with band energies (32 atoms, 160 k-points, bands at 111 k-points, spin-polarised): 2.9 min on 16 vCPUs (Intel Xeon).", "Together these used 15 vCPU-hours."]}}